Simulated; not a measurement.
{"material": "amorphous Si₃N₄", "defect": "Y in place of Si", "method": "These results are calculated by density functional theory, in the hybrid HSE06 unless a key names another functional. The film is modelled by 6 periodic cells, with no surface, which were chosen from 32 for a low energy, a wide gap and few dangling bonds. First learned NEP potentials quenched them from the melt at about 20 K/ps and a chosen density, with springs against gas molecules, and the learned PET-MAD-S 1.6 annealed those. r²SCAN then aged each by keeping whichever of over 100 local disturbances lowered it, and r²SCAN+rVV10 relaxed it to zero stress. Plain r²SCAN then relaxed its atoms once more. Each site is a random Si atom of a cell. The film only relaxes about the defect, and isn't melted or annealed with it, so an impurity that was there during growth may be bonded otherwise. Our plane-wave PAW DFT code relaxed each charge at fixed volume and spin, first in r²SCAN (500 eV) from distorted starts and from the neighbouring charges' structures, and then in HSE06 (450 eV) from the best of those, at Γ. Spin–orbit coupling and zero-point motion are left out. Charged cells have Kumagai and Oba's correction, and vertical levels that of Gake et al., both in our own code, with the film's dielectric constants from perturbation theory in r²SCAN, at Γ in one to three of its cells.", "known_error": "In our tests, mostly on vacancies, H and main-group guests in oxides and nitrides, a site's thermodynamic level in HSE06 moved by 0.05 eV in VASP at the same structures (root mean square), by 0.2 in a cell four times as large, and by 0.2 with 60% more starts, which moved a mean of six sites by 0.1. Most hardly moved, and a few by 1 eV or more. Those starts moved HSE06's vertical levels by 0.4 eV, and formation energies in both HSE06 and r²SCAN by 0.2, apart from two sites in Si₃N₄. Where we compared them, HSE06's gaps of such cells lay from about 1.5 eV under measured ones (SiO₂ and AlN) to about 1 over (Nb₂O₅), so whether a level near an edge is in a real film's gap isn't settled.", "check_against_measurements": "We found no measured level of an identified defect in an amorphous nitride. In HSE06, eleven vertical levels in amorphous oxides were 0.9 eV from measured absorption, photoemission and detrapping energies (root mean square), which misses our bar of 0.6, though an absorption also has the attraction that these leave out. The error in a change was 1.2 eV, against 2.1 for predicting none. HSE06's thermodynamic levels in two silicate glasses failed against redox potentials in melts: under 80% of pairs were in order, and changes were worse than predicting none. A melt compensates each charge and these cells don't, and the errors follow the defect's charge, by about 1 eV for each unit.", "definitions": "A level is the Fermi level at which two relaxed charges are equal in energy, whatever barrier lies between them. A vertical level keeps the atoms of its first charge, and has no attraction between electron and hole. Each method's edges are its own highest filled and lowest empty levels of the same cell with nothing added. They can be tail states, and they and the film's own traps can lie on the miscoordinated atoms that a fast quench leaves. U is the level at which a charge gains an electron less that at which it loses one. It is given only at sites where every carrier is on or beside the defect, and the spin on the Y changes in both steps with no bond between anions made or broken, so its mean needn't be the difference of the mean levels. A carrier counts as spread if under about half of it lies in a sphere of 15 atoms' volume. So small a cell can't hold a shallow, hydrogen-like state. A state with no unpaired electron is spin-restricted. Each method has its own state of each charge, which is the lowest that it found, except that one with a spread carrier has to be 0.7 eV lower to count, and one with a carrier trapped elsewhere 0.5 eV. Charges that weren't tried can be lower, as the film itself can trap further carriers. A bond is any contact within 0.45 Å of the covalent radii's sum that no third atom bridges at over 80°. Formation energies have the Fermi level at the method's own valence edge, and exchange atoms with hcp Y and Si. They leave out what the glass itself gained, where undoing the defect shows a gain. If the Y held all the change, its formal valence would be the charge plus 4. An atom's spin or share is that in its Voronoi cell.", "charges_tried": ["0", "−1"], "site": "6 of 6", "place_angstrom": [6.41, 1.53, 9.67], "bonds_of_the_Si_that_was_there_in_r2scan": "N at 1.71, N at 1.71, N at 1.72, N at 1.75 Å", "the_host_cells_atoms_by_number_of_bonds_in_r2scan": {"N": {"2": 1, "3": 60, "4": 3}, "Si": {"4": 46, "5": 2}}, "structure_before_relaxing_made_from_the_r2scan_host": {"lattice_angstrom": [[10.866, -0.088, 0.295], [-0.088, 10.494, 0.04], [0.295, 0.04, 10.724]], "positions_angstrom": {"N1": [0.56, 8.47, 8.02], "N2": [6.77, 1.31, 4.65], "N3": [5.46, 4.02, 6.15], "N4": [11.08, 0.32, 6.67], "N5": [6.6, 5.44, 7.87], "N6": [0.58, 2.93, 6.94], "N7": [1.44, 10.17, 0.39], "N8": [7.88, 6.0, 10.3], "N9": [8.5, 2.17, 2.71], "N10": [9.16, 0.1, 4.57], "N11": [7.4, 5.54, 5.11], "N12": [8.8, 4.0, 6.97], "N13": [10.14, 1.67, 0.5], "N14": [2.56, 9.46, 6.2], "N15": [0.53, 8.18, 5.36], "N16": [10.78, 8.97, 2.85], "N17": [2.85, 3.93, 5.92], "N18": [7.27, 5.29, 2.46], "N19": [3.77, 9.6, 8.88], "N20": [6.74, 8.08, 8.52], "N21": [9.9, 2.83, 4.82], "N22": [2.49, 5.02, 10.79], "N23": [3.82, 8.86, 0.98], "N24": [2.73, 0.16, 2.77], "N25": [8.17, 10.1, 2.03], "N26": [4.64, 6.51, 2.17], "N27": [5.17, 9.72, 3.69], "N28": [9.37, 2.07, 8.68], "N29": [5.74, 4.02, 1.01], "N30": [5.74, 1.39, 2.04], "N31": [5.2, 10.49, 7.02], "N32": [3.22, 2.82, 1.86], "N33": [2.08, 2.42, 10.16], "N34": [2.97, 1.57, 7.5], "N35": [4.16, 4.04, 8.75], "N36": [0.48, 3.46, 2.01], "N37": [10.99, 0.88, 2.86], "N38": [0.36, 0.39, 8.91], "N39": [8.87, 3.8, 0.54], "N40": [10.94, 6.4, 10.22], "N41": [3.0, 8.14, 3.52], "N42": [2.31, 6.0, 8.01], "N43": [2.71, 6.46, 5.18], "N44": [4.73, 4.79, 3.91], "N45": [5.19, 7.09, 4.96], "N46": [8.89, 6.88, 6.83], "N47": [2.33, 7.55, 10.11], "N48": [9.02, 7.32, 1.6], "N49": [9.65, 6.61, 4.09], "N50": [7.03, 9.1, 5.88], "N51": [7.68, 1.71, 10.8], "N52": [6.64, 2.66, 8.36], "N53": [9.05, 9.47, 7.54], "N54": [0.88, 6.53, 1.98], "N55": [0.31, 5.39, 5.89], "N56": [9.08, 8.6, 9.98], "N57": [6.46, 8.27, 0.68], "N58": [6.57, 10.36, 9.38], "N59": [4.82, 1.87, 10.21], "N60": [4.96, 6.52, 9.99], "N61": [7.26, 7.85, 3.43], "N62": [4.25, 1.96, 4.33], "N63": [1.7, 2.18, 4.42], "N64": [8.2, 1.24, 6.52], "Si65": [0.89, 9.34, 6.56], "Si66": [2.95, 9.13, 10.43], "Si67": [10.32, 6.74, 5.67], "Si68": [1.88, 3.47, 0.88], "Si69": [6.73, 0.32, 6.06], "Si70": [2.07, 5.41, 6.33], "Si71": [3.76, 9.37, 2.68], "Si72": [5.75, 5.49, 5.22], "Si73": [10.85, 1.45, 8.01], "Si74": [4.27, 3.53, 5.05], "Si75": [9.79, 2.87, 1.7], "Si76": [5.62, 3.99, 7.84], "Si77": [1.17, 6.35, 0.41], "Si78": [3.48, 2.45, 9.13], "Si79": [1.11, 10.22, 2.11], "Si80": [9.62, 10.22, 3.07], "Si81": [3.46, 5.54, 9.41], "Si82": [9.39, 6.96, 10.65], "Si83": [1.24, 7.14, 8.8], "Si84": [5.44, 9.52, 8.44], "Si85": [6.53, 6.42, 9.26], "Si86": [8.01, 6.3, 3.68], "Si87": [8.48, 1.75, 4.43], "Si88": [5.54, 5.07, 2.37], "Si89": [2.92, 1.78, 3.28], "Si90": [7.44, 4.7, 0.83], "Si91": [7.69, 8.43, 1.91], "Si92": [6.12, 8.46, 4.52], "Si93": [4.84, 7.47, 0.77], "Si94": [11.19, 2.34, 3.77], "Si95": [7.95, 5.44, 6.74], "Si96": [9.18, 2.37, 10.31], "Si97": [10.43, 7.3, 2.68], "Si98": [4.79, 2.54, 1.08], "Si99": [10.35, 3.78, 6.24], "Si100": [3.87, 6.66, 3.83], "Si101": [8.17, 2.56, 7.61], "Si102": [7.41, 8.99, 9.97], "Si103": [7.93, 8.29, 7.11], "Si104": [7.45, 1.14, 1.7], "Si105": [10.16, 9.35, 8.9], "Si106": [2.25, 8.09, 5.03], "Si107": [3.48, 10.44, 7.3], "Si108": [5.49, 0.96, 3.66], "Si109": [2.04, 2.47, 6.17], "Si110": [0.99, 1.05, 10.33], "Si111": [9.46, 0.06, 6.2], "Y112": [6.41, 1.53, 9.67]}}, "gap_in_hse06_ev": 3.91, "gap_in_r2scan_ev": 3.02, "levels": [{"charges": "0/−1", "above_valence_edge_in_hse06_ev": 0.47, "below_conduction_edge_in_hse06_ev": 3.44, "above_valence_edge_in_r2scan_ev": -0.01, "notes_on_hse06": ["Here a carrier lies mainly on the film's atoms beyond the defect's first neighbours at charge 0, in a trap that the film has anyway or that the defect made."]}], "states_in_hse06": [{"charge": "0", "unpaired_electrons": 1, "carriers": "some trapped elsewhere in the film", "lowest_of_the_charges_tried_at_fermi_levels": "below 0.47 eV", "formation_energy_in_r2scan_ev": 3.94, "bonds_of_the_added_Y": "N at 2.05, N at 2.08, N at 2.10, N at 2.12, N at 2.87 Å", "atoms_with_most_spin": [{"atom": "N54", "spin": 0.76, "from_the_added_atom_angstrom": 7.9, "bonds": "Si at 1.68, Si at 1.70 Å"}], "other_minima": [{"uncorrected_energy_over_this_in_hse06_ev": 0.53, "unpaired_electrons": 1, "carriers": "on or beside the defect"}], "unpaired_electrons_tried_in_either_method": [1], "starts": {"HSE06": 3, "r²SCAN": 8}, "largest_force_ev_per_angstrom": 0.022, "relaxed_positions_of_atoms_that_moved_over_0.15_angstrom": {"N3": [5.27, 4.22, 6.05], "N31": [5.28, 10.49, 7.2], "N33": [1.91, 2.51, 10.1], "N51": [7.8, 1.63, 10.88], "N52": [6.59, 2.78, 7.82], "N57": [6.52, 8.01, 0.75], "N58": [6.3, 9.92, 9.78], "N59": [4.46, 1.97, 10.32], "Si76": [5.56, 4.07, 7.68], "Si84": [5.41, 9.32, 8.54], "Si101": [8.19, 2.65, 7.49], "Si102": [7.4, 8.75, 10.02], "Y112": [6.3, 1.46, 9.45]}}, {"charge": "−1", "unpaired_electrons": 0, "lowest_of_the_charges_tried_at_fermi_levels": "above 0.47 eV", "formation_energy_in_r2scan_ev": 3.93, "correction_included_in_hse06_ev": 0.04, "bonds_of_the_added_Y": "N at 2.05, N at 2.08, N at 2.10, N at 2.12, N at 2.87 Å", "unpaired_electrons_tried_in_either_method": [0], "starts": {"HSE06": 1, "r²SCAN": 6}, "largest_force_ev_per_angstrom": 0.017, "relaxed_positions_of_atoms_that_moved_over_0.15_angstrom": {"N3": [5.28, 4.22, 6.05], "N31": [5.29, 10.5, 7.2], "N33": [1.91, 2.51, 10.11], "N51": [7.8, 1.61, 10.88], "N52": [6.59, 2.8, 7.84], "N57": [6.52, 8.02, 0.75], "N58": [6.31, 9.92, 9.78], "N59": [4.47, 1.99, 10.33], "Si76": [5.56, 4.08, 7.69], "Si78": [3.36, 2.55, 9.15], "Si84": [5.42, 9.32, 8.54], "Si101": [8.19, 2.66, 7.5], "Si102": [7.4, 8.75, 10.02], "Y112": [6.3, 1.46, 9.46]}}]}